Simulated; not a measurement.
{"formula": "Ta3Ru4Zn", "space_group": "Pmmm", "property": "Bader charges", "method": {"name": "r²SCAN, with Bader's analysis of the density", "program": "our DFT code", "known_error": "In our tests on over 100 crystals, our DFT code's and VASP's mean charges of an element differed by 0.01 e in the median, and by about 0.3 e at most, in perchlorates, where our DFT code's match a calculation with all the electrons."}, "notes": ["Sites are numbered by element in the order of the structure's list, and are given only where an element's atoms differ by 0.05 e or more.", "A Bader charge is not an oxidation state: in a salt it's usually smaller, and in an alloy it also counts how the atoms share the space.", "Our own script averages the atoms' charges, and gives any maximum of the density on a bond between two like atoms of a non-metal or metalloid to those atoms.", "Electrons between the atoms, as in an electride, count as an atom's unless the density has a maximum there.", "The values leave out spin–orbit coupling."], "caution": "The crystal's structure or ground state is in some doubt; see the notes after the results.", "structure": {"cell": {"a": 3.178, "b": 4.364, "c": 8.725}, "sites": [["Ta", "1a", 0, 0, 0], ["Ta", "2r", 0, 0.5, 0.2614], ["Ru", "1f", 0.5, 0.5, 0], ["Ru", "1h", 0.5, 0.5, 0.5], ["Ru", "2s", 0.5, 0, 0.2475], ["Zn", "1c", 0, 0, 0.5]], "relaxed_in": "r²SCAN", "starting_structure": "a calculated one from the Alexandria database"}, "values": {"mean_charges_e": {"Ta": 1.3, "Ru": -1.05, "Zn": 0.28}, "charges_of_unlike_sites_e": {"Ru1": -1.16, "Ru2": -0.93, "Ru3": -1.05}, "mean_basin_volumes_Å3": {"Ta": 13.0, "Ru": 17.7, "Zn": 11.5}}, "ground_state": {"method": "r²SCAN", "program": "our DFT code", "energy_above_hull_meV_per_atom": 34, "magnetic_order": "ferromagnetic", "kind_of_order_is_decided_in_this_method": false}, "notes_on_the_results": {"notes": ["The remaining notes are on the crystal's structure and ground state.", "The crystal lies 34 meV per atom above another structure of this formula, one built by analogy with a form of Ru₄ZnSi₃, in space group P4/mmm.", "The magnetic order is undecided, since the lowest states are too close to rank with confidence. DFT often gives a metal weak moments that the real one lacks, so this one's may not be real.", "The moments vanish in a run with spin–orbit coupling, so the magnetic order that is given may exist only without it."]}, "run_times": {"this_property": ["Our DFT code, r²SCAN single point with Bader charges (8 atoms, 704 k-points, spin-polarised): 38 s on 16 vCPUs (AMD EPYC)."]}}